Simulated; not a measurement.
{"formula": "LuTaO4", "space_group": "I4_1/a", "property": "point defect", "of": {"defect": "Cl on O's site"}, "method": {"name": "r²SCAN supercell at one k-point, searched from several starting structures in PBEsol, relaxed in VASP, given its energies by single points in our DFT code, corrected for its size, and set against HSE06's band edges", "program": "VASP 6.6.1 for the supercells' structures, with our DFT code for their energies, our DFT code for the band edges and the permittivity, and pydefect 0.10.1 for the correction", "known_error": "Twenty donors' levels were 0.15 eV from measured ones on average, but the seven deeper than 0.1 eV were 0.4 off and the worst 1.4; formation energies were 0.5 eV off for Schottky and Frenkel pairs, nearly all in halides, and a like calculation of neutral oxygen vacancies was 0.8 eV off. All those tests but the oxygen vacancies' had VASP's energies for the supercells, and not our DFT code's. The cells weren't relaxed again in our DFT code, which would usually change the energies only slightly. A capture's relaxation and emission peak are more sensitive to that."}, "notes": ["Charges from +1 to −3 were calculated, in a supercell of 60 atoms whose images lie 9.7 Å apart. There, at one mean-value k-point, away from Γ, VASP relaxed 19 defect structures with PBEsol, and then, with r²SCAN, the best at each charge that the defect held. A relaxation stops, often at its first step in the second functional, once it is predicted to gain under 4 meV more in the first or 8 meV in the second, and that gain is counted. One that runs out of steps may have up to 50 meV left. The size correction (after Kumagai and Oba) uses a static permittivity of 16 to 25 by axis.", "Only the nearest neighbours are listed, so longer bonds may be left out. In such a compound of Ta, HSE06's gap may be too wide as well as too narrow, and the levels' depths err with it. The edges' error also passes into the formation energies of charged states, and of those with a shallow or localised carrier.", "The remaining notes are on the crystal's structure and ground state.", "In a wide-gap oxide of Ti, V, Nb, Ta, Mo or W, the gap in r²SCAN is typically 0 to 15% below the measured edge of absorption, by our tests."], "caution": "Some of these results are doubtful; see the notes after them.", "values": {"host_band_gap_eV": 6.01, "stable_charges": [1, 0], "further_charges_may_be_stable": true, "transition_levels": [{"charges": "+1/0", "above_valence_band_eV": 4.39, "below_conduction_band_eV": 1.62, "kind": "electron localised at the defect"}], "formation_energy_with_fermi_level_at_valence_band_top_eV": {"+1": -1.66, "0": 2.73}, "formation_energy_with_fermi_level_in_mid_gap_eV": 1.34, "growth_for_these_energies": {"favours_the_defect": "most", "chemical_potentials_from_elements_at_0_K_eV": {"Cl": -2.23, "O": -4.37}, "in_equilibrium_with": ["elemental Ta", "solid LuCl₃ from Alexandria", "solid Ta₄O₅ (structure by analogy)"]}, "unpaired_electrons": {"+1": 0, "0": 1}, "capture_of_a_carrier": {"charge_before": 0, "captures": "hole", "zero_phonon_line_eV": 4.39, "relaxation_energy_eV": 0.95, "mean_phonon_energy_meV": 74, "huang_rhys_factor": null, "classical_barrier_to_nonradiative_capture_eV": 3.1, "emission_peak_if_radiative_eV": 3.44, "emission_width_at_300_K_eV": 0.66}}, "structure": {"origin_choice": 2, "cell": {"a": 5.134, "c": 10.794}, "sites": [["Lu", "4a", 0, 0.25, 0.125], ["Ta", "4b", 0, 0.25, 0.625], ["O", "16f", 0.1848, 0.0007, 0.2834]], "relaxed_in": "r²SCAN", "starting_structure": "a guess, made by putting other elements into another crystal's structure, and relaxing or resizing it with learned potentials"}, "ground_state": {"method": "r²SCAN", "program": "our DFT code", "energy_above_hull_meV_per_atom": 14, "magnetic_order": "none"}, "notes_on_the_results": {"notes": ["Aligned by the mean electrostatic potential, HSE06's valence-band top lies 0.73 eV below r²SCAN's, and its conduction-band bottom 0.43 eV above r²SCAN's, whose gap is 4.85 eV with the supercell's settings. These values leave out spin–orbit coupling, which narrows the ground state's gap by 0.05 eV. Unless it is said below, a deep level stays put while those edges move, so its depth changes by that edge's shift.", "The formation energies and levels are from single points in our DFT code with r²SCAN, at the same k-point, on the structures that VASP relaxed: the perfect cell's and the defect's at charges of +1, 0, −1, −2 and −3, and also as the trapped electron distorts it. The elements' energies are our DFT code's too, as the chemical potentials are. The structures, the spins, the orbitals that decide which states count and the relaxation that follows a capture are VASP's. So are r²SCAN's own gap and band edges above, and the energy by which the perfect crystal traps a carrier, which therefore compares only roughly with the energies here.", "At the level (+1/0) the electron is localised on a single Ta (one with 1 Cl and 5 O neighbours). Its energy is taken from the orbital that it fills, in the distorted cell with that orbital empty, since r²SCAN would spread it out, and moves with the conduction-band bottom from r²SCAN to HSE06.", "At a charge of +1, it has 2 Ta at 2.38 to 2.89 Å, 2 Lu at 2.57 Å and 6 O at 2.69 to 2.88 Å, where O had 2 Ta at 1.88 to 2.68 Å, 2 Lu at 2.29 to 2.34 Å and 6 O at 2.67 to 2.76 Å. At a charge of −2, with one unpaired electron and 70% of the atoms' spin on two Ta, it has 2 Ta at 2.44 to 2.78 Å, 2 Lu at 2.57 to 2.66 Å and 6 O at 2.73 to 2.84 Å, where O had 2 Ta at 1.88 to 2.68 Å, 2 Lu at 2.29 to 2.34 Å and 6 O at 2.67 to 2.76 Å, and lies 0.3 Å off the site, and one Ta atom has moved 0.8 Å away from the defect's site. At a charge of −3, it has 2 Ta at 2.45 to 2.77 Å, 2 Lu at 2.57 to 2.67 Å and 6 O at 2.73 to 2.86 Å, where O had 2 Ta at 1.88 to 2.68 Å, 2 Lu at 2.29 to 2.34 Å and 6 O at 2.67 to 2.76 Å, and lies 0.3 Å off the site, and one Ta atom has moved 0.8 Å away from the defect's site. At a charge of 0 the defect has the localised electron. 74% of its orbital is on one Ta, with 7% on one O nearby. The Ta's 5 bonds to O, of 1.84 to 2.92 Å, change by between −0.19 and +0.12 Å, and its bond to Cl, of 2.38 Å, shortens by 0.03 Å.", "At a charge of 0 the defect can capture a hole from the valence-band top, which frees 4.39 eV. The atoms then move, by 4.1 amu^½ Å in mass-weighted distance, and give 0.95 eV to phonons, so the emission peaks at 3.44 eV. Of that relaxation, 0.39 eV is the correction for the cell's size, mostly for the ions' polarisation beyond it. The motion and its forces are only those within the cell. By the forces that set off that motion, the phonons' mean energy is 74 meV, and so the Huang–Rhys factor is 13. That makes the band 0.63 eV wide at half its height in the cold, and 0.66 eV at 300 K. The two states' parabolas cross 3.1 eV up, which is the classical barrier to capture without light. Any error in HSE06's gap passes into these energies. Stiff modes rule the phonons' mean energy, and far softer ones the atoms' motion, so that Huang–Rhys factor can't be trusted. The hole is taken from its band's edge, though by this method it first traps itself in this crystal, by 0.45 eV, which would lower the zero-phonon line by as much. In our tests in GaN, this method's emission peaks were 0.15 to 0.9 eV too low.", "At a charge of −2, but for the move of the conduction-band bottom to HSE06's, electrons are bound hardly more deeply than in the perfect crystal, if at all, and may lie on the host. So that charge isn't counted. By this method an electron also traps itself in the perfect crystal, by 0.82 eV, so no more than the rest of its depth binds it to the defect. Whether a charge more negative than 0 is stable isn't known, since that turns on an energy that this method can't give.", "Cl₂ and O₂ are taken as no richer than at 1000 K and 1 bar, and all else is at 0 K. With the Fermi level less than 1.66 eV above the valence-band top its energy is below zero, so it would form until it had pushed the Fermi level back.", "At one or more charges, the potentials at the distant atoms, on which the correction for the supercell's size is aligned, disagree among themselves. So that correction is unusually uncertain there, and the values that it's likeliest to spoil aren't given.", "The remaining notes are on the crystal's structure and ground state.", "The crystal lies 14 meV per atom above another structure of this formula, one from the Materials Project in space group P2/c."]}, "run_times": {"this_property": ["Our DFT code, r²SCAN single point (12 atoms, 75 k-points): 9 s on 4 vCPUs (Intel Xeon).", "Our DFT code, HSE06 single point with band energies (12 atoms, 32 k-points, bands at 2 k-points): 15 s on 16 vCPUs (AMD EPYC).", "Our DFT code, r²SCAN single point with band energies (12 atoms, 128 k-points, bands at 4 k-points): 12 s on 4 vCPUs (Intel Xeon).", "Our DFT code, r²SCAN DFPT Γ-point phonons, permittivity and Born charges with their ground state (12 atoms, 75 k-points, further k-points of its own for the field's response): 17 s on 16 vCPUs (AMD EPYC).", "pydefect, finite-size charge corrections, 27 runs: 2 to 3 s each on 4 vCPUs, summing to 61 s.", "Our DFT code, r²SCAN single point, 7 runs (60 atoms, 1 k-point): from 21 s to 55 s (spin-polarised) on 4 vCPUs (Intel Xeon), summing to 3.9 min.", "Our DFT code, r²SCAN single point with band energies (12 atoms, 128 k-points, bands at 15 k-points): 6 s on 4 vCPUs (Intel Xeon).", "Its runs, timed or not, include those on the perfect crystal, and any on an element, but not those behind its hull of competing phases."]}}